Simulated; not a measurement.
{"formula": "SrPdZn2Ga", "space_group": "Imm2", "property": "electric field gradients and quadrupole couplings", "method": {"name": "r²SCAN", "program": "our DFT code", "known_error": "In our tests on 74 crystals, 83 quadrupole couplings of various elements lay typically 10% from the measured ones, and within 25% four times in five, though small ones can be far off."}, "notes": ["The gradients are for atoms at rest. Vzz is the tensor's principal value of largest size. A coupling is the size of eQVzz/h, for the isotope's tabulated quadrupole moment Q (Stone, IAEA, INDC(NDS)-0833, 2021). A site's number counts its element's sites in the structure's order.", "The gradient at Pd is what is left of large parts that cancel. In our repeats of gradients over 0.3 × 10²¹ V/m² that passed our other checks, our DFT code's and VASP's sizes differed by over a quarter at 3 of 36 sites of Pd and 12 of 55 of Pt."], "caution": "Some of these results are doubtful; see the notes after them.", "structure": {"cell": {"a": 4.436, "b": 4.439, "c": 10.181}, "sites": [["Sr", "2a", 0, 0, 0], ["Pd", "2b", 0, 0.5, 0.247], ["Zn", "2a", 0, 0, 0.3719], ["Zn", "2b", 0, 0.5, 0.7498], ["Ga", "2a", 0, 0, 0.6287]], "relaxed_in": "r²SCAN", "starting_structure": "a calculated one from the Alexandria database"}, "values": {"sites": {"Sr": {"Vzz_1e21_V_per_m2": -1.47, "asymmetry": 0.44, "isotope": "87Sr", "quadrupole_coupling_size_MHz": 10.8, "highest_NQR_line_MHz": 1.78}, "Pd": {"Vzz_1e21_V_per_m2": 6.56, "asymmetry": 0.07, "isotope": "105Pd", "quadrupole_coupling_size_MHz": 105, "highest_NQR_line_MHz": 31.4}, "Zn1": {"Vzz_1e21_V_per_m2": 0.18, "asymmetry": 0.29, "isotope": "67Zn", "quadrupole_coupling_size_MHz": 0.524, "highest_NQR_line_MHz": 0.155}, "Zn2": {"Vzz_1e21_V_per_m2": -0.84, "asymmetry": 0.14, "isotope": "67Zn", "quadrupole_coupling_size_MHz": 2.49, "highest_NQR_line_MHz": 0.745}, "Ga": {"Vzz_1e21_V_per_m2": 2.16, "asymmetry": 0.16, "Vzz_axis": "along c (towards a neighbouring Zn)", "isotope": "69Ga", "quadrupole_coupling_size_MHz": 8.94, "highest_NQR_line_MHz": 4.49}}}, "ground_state": {"method": "r²SCAN", "program": "our DFT code", "energy_above_hull_meV_per_atom": 57, "magnetic_order": "none"}, "repeats": [{"of": "a calculation of field gradients", "report": ["Electric field gradients at Ga, by VASP in r²SCAN, for the crystal at rest. Vzz is the tensor's principal value of largest size, in 10²¹ V/m², and η its asymmetry. C_Q is the size of eQVzz/h, for ⁶⁹Ga, which has spin 3/2 and Q = +171 mb. Every atom is held where it was in our DFT code's calculation of the field gradients.", "Ga: Vzz = +2.06 along c (towards a neighbouring Zn) and η = 0.12, so ⁶⁹Ga has C_Q = 8.53 MHz and its NQR line at 4.28 MHz.", "Vzz at other sites: Sr −1.53, Pd +6.62, Zn1 +0.15, Zn2 −0.80. Vzz at Zn1 is unsure, since it changes much with the k-points.", "In our tests in r²SCAN, gradients of over 10²¹ V/m² differed between the two codes by 2.5% in the median, and by 14% or more at one site in ten.", "The number of sites follows from the structure, which the repeat holds, so it isn't checked."]}], "notes_on_the_results": {"notes": ["By Löwdin's projections, Ga's p orbital along the axis of Vzz holds 0.95 electrons, and the two across it 0.95 each on average. These counts move charge from anions to cations, so they compare only between sites with like neighbours, and to about 0.03 electron. In our tests an imbalance of under 0.2 electron followed the gradient poorly.", "At Sr, Pd, Zn1 and Zn2, a coarser mesh of k-points may change the gradient by up to a quarter, or by 0.04 × 10²¹ V/m² where it is small."]}, "run_times": {"this_property": ["Our DFT code, r²SCAN single point with electric field gradients (5 atoms, 3,840 k-points): 22 s on 16 vCPUs (AMD EPYC).", "Our DFT code, r²SCAN single point with electric field gradients (5 atoms, 2,000 k-points): 49 s on 4 vCPUs (AMD EPYC).", "Our DFT code, r²SCAN single point (5 atoms, 864 k-points): 32 s on 4 vCPUs (AMD EPYC).", "Together these used 11 vCPU-minutes."]}}